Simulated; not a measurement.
{"formula": "Ca3In2N4", "space_group": "C2/c", "property": "orbital make-up of the electronic states", "method": {"name": "r²SCAN, with Löwdin's projections of the states", "program": "our DFT code", "known_error": "In our tests on 61 crystals, our DFT code and VASP agreed within 0.05 eV on a centre and 1 point on a share nine times in ten, but another choice of orbitals often changes a share by 10 to 60% of itself, and typically moves a centre by 0.1 eV, or by 0.3 for an early metal's d and 0.7 for a metal's p."}, "notes": ["Our DFT code projects the states on free atoms' orbitals, made orthogonal by Löwdin's method, and our own script averages over energy, so counts and shares are approximate.", "A shell's centre is the mean energy of the middle 80% of its filled states, over all its element's atoms, and its marks are the means around their 10% and 90% points. Its count includes its share of the bonds, so a formally empty shell has one too.", "What a shell has below the lowest energy that is counted, as in the 2s bands of N, O and F, is left out, so its count can be short.", "Energies are from the valence-band top, and states are counted down to −12 eV, or −17 for In 5s. A shell may have gaps between its marks, so its centre is a mean and needn't be a level. Weight in a distant band can pull a mark far out, and the centre too.", "The shares of the highest filled and the lowest empty state are means over any states that are degenerate with them. Those within 0.3 eV can differ, since a flatter band nearby can outweigh that state.", "The empty d shell of Ca is projected on for the shares, and not for the counts.", "The d shell of Ca is wide enough to take in part of the neighbours' states, so its weight in the filled states can be too high.", "These states are calculated without spin–orbit coupling, which would split In 5p.", "The remaining notes are on the crystal's structure and ground state.", "The gap in r²SCAN is typically 20 to 30% too narrow, by our tests."], "caution": "Some of these results are doubtful; see the notes after them.", "structure": {"cell": {"a": 10.938, "b": 8.686, "c": 5.939, "beta": 90.38}, "sites": [["Ca", "4e", 0, 0.1117, 0.25], ["Ca", "8f", 0.111, 0.3677, 0.9501], ["In", "8f", 0.2005, 0.1203, 0.6151], ["N", "8f", 0.1083, 0.3362, 0.4903], ["N", "8f", 0.1496, 0.0946, 0.9608]], "relaxed_in": "r²SCAN", "starting_structure": "a calculated one from the Alexandria database"}, "values": {"filled_shells": {"In 5s": {"electrons_per_atom": 0.9, "centre_eV": -6.18, "lower_mark_eV": -13.8, "upper_mark_eV": -3.8}, "In 5p": {"electrons_per_atom": 1.1, "centre_eV": -2.8, "lower_mark_eV": -8.2, "upper_mark_eV": -1.4}, "N 2p": {"electrons_per_atom": 4.5, "centre_eV": -1.74, "lower_mark_eV": -4.1, "upper_mark_eV": -0.7}}, "shares_within_0.3_eV_of_the_valence_band_top_percent": {"N 2p": 90, "Ca 3d": 5, "In 5p": 1, "the rest": 4}, "shares_within_0.3_eV_of_the_conduction_band_bottom_percent": {"N 2p": 22, "In 5s": 11, "Ca 3d": 3, "In 5p": 1, "the rest": 64}, "shares_of_the_highest_filled_state_percent": {"N 2p": 94, "Ca 3d": 3, "the rest": 4}, "shares_of_the_lowest_empty_state_percent": {"N 2p": 15, "In 5s": 11, "Ca 3d": 2, "the rest": 72}}, "ground_state": {"method": "r²SCAN", "program": "our DFT code", "energy_above_hull_meV_per_atom": 91, "magnetic_order": "none"}, "notes_on_the_results": {"notes": ["The rest of the states lies in shells that aren't named, such as most elements' outer s, or in no orbital, as between the atoms. At the conduction-band bottom it is so large that the named shells are a poor description. Most metals' empty p shells aren't projected on, so their neighbours' counts and shares take in part of that weight."]}, "run_times": {"this_property": ["Our DFT code, r²SCAN single point with density of states, 2 runs (18 atoms, 80 k-points, 640-point k-mesh for the density of states): 35 to 36 s each on 16 vCPUs (AMD EPYC).", "Of these, the runs added for the analysis of the shells (methods run: r²SCAN) used 9.3 vCPU-minutes.", "Of these, the runs added for the analysis of the band edges (methods run: r²SCAN) used 9.6 vCPU-minutes.", "A calculation may also rest on runs that weren't added for it."]}}